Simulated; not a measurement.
{"series": "Selective deposition: HfI₄ [hafnium tetraiodide] on each surface", "what_changes": "the surface", "about": "These values are gathered from the members' own records, and the series may have further members that aren't given here. A pair of members is compared in the methods that have both. The methods disagree on it if two put it in opposite orders, each by more than any stated margin, and it's otherwise too close to tell if one is within that margin. Signs are counted likewise. A percentage is null where the mean size is within the margin. Agreement between methods doesn't show that they're right.", "quantities": [{"quantity": "the whole molecule's adsorption energy, in eV", "methods_and_checks": ["Plane-wave PAW DFT on slabs in the DFT code. Learned potentials proposed the structures, r²SCAN+rVV10 converged them, and any other method is a single point on those. Energies have no zero-point terms. The fastest of the searched reactions is taken for each member, by transition-state theory at 250 °C and 10 Pa, so its sort can change along the series. No rate can exceed the gas's collisions with a site. A star marks what is bound to the surface, and an amorphous face is one small patch, whose sites may not be typical. A product can fall back until its by-product leaves, or until a further step uses it up, which is assumed to take a second. An H atom that splits off an arriving molecule on a metal is assumed not to return. This method's transition states missed our check against measurements: r²SCAN+rVV10 put 18 of 19, mostly of small molecules on silicon and metals, lower against the gas than experiments do, and was off by 0.38 eV on average (76% of their mean size, or 3.7 decades in a rate at 250 °C), and rev-vdW-DF2 by 0.30 eV (59%). A second check judged r²SCAN+rVV10's mean errors by pass marks that we fixed beforehand. Its measurements are mostly of small molecules, and its desorptions mostly of weakly bound ones, near 200 K. The 55 free-energy barriers to desorption from metals were 22% off, mostly too high, which passes, but is no better than guessing one value for all (rev-vdW-DF2 was 30% off, mostly too low, and misses). Without Au and Ag r²SCAN+rVV10's error is 32%, which would miss. The 31 on bare oxides and graphite were 18% off, which passes (rev-vdW-DF2 was 29% off, and misses). The 20 prefactors of desorption were 1.5 decades off, mostly too high, which only just passes, but is no better than guessing one value for all. The 16 free-energy barriers to a first reaction on metals were 26% off, mostly too low, which misses (rev-vdW-DF2 was 26% off, mostly too low, and misses). The 14 free-energy barriers to a layer's decomposition on metals were 51% off, mostly too high, which misses, and is no better than guessing one value for all (rev-vdW-DF2 was 50% off, and misses). The worst was four times too high, in a perfect layer that left its fragments no free site, and 3 more layers gave no value. The 10 chances that a precursor reacts at a collision were 4.2 decades off, too high in 8, which misses, and is no better than guessing one value for all (rev-vdW-DF2 was 4.0 decades off, too high in 8, and misses). About half of those references are our estimates from the dose that saturates a face, whereas the calculation is for its best site. The 12 chances that H₂ or CH₄ reacts at a collision with a metal were 1.6 decades off, too high in 12, which passes (rev-vdW-DF2 was 1.0 decades off, too high in 10, and passes). The 43 full layers' densities were 27% off, which misses. On metals the outcome was right for 42 of 43 molecules that react on heating, and 18 of 27 that leave whole, which misses. Another 5 of its slowest cases hadn't ended. No rate was checked for a precursor of Mo, Ru or Hf, on a native oxide, or for any precursor on a layer. These are calculated steps on ideal slabs, and no forecast of whether or where a film grows, even where the methods agree. A rule that we built on such steps called 22 of 50 published cases of selective deposition rightly (44%), where always saying “no selectivity” gets 25."], "members": [{"member": "Cu₂O(100) with 5.6 bridging OH per nm² (a model of copper's native oxide)", "note": "The face has rearranged under the bound molecule, in that 1 of its Cu–O bonds parted. The binding includes that, and no barrier to it was searched for.", "r²SCAN+rVV10": -2.02, "rev-vdW-DF2": -1.57, "optB88-vdW": -1.76, "HSE06-D3(BJ)": -2.29}, {"member": "Si(100)-(2×1), with one H on each dimer atom", "note": "Our H-terminated Si(100) is taken to keep all its H, but a dimer's loss of H₂ costs only 2.2 eV on average in r²SCAN+rVV10. So a hot face has some bare dimers, whose reactions are left out, and can outweigh those that are given.", "r²SCAN+rVV10": -0.46, "rev-vdW-DF2": -0.47, "optB88-vdW": -0.64, "HSE06-D3(BJ)": -0.84, "ωB97M-V": -0.62}, {"member": "TiN(111), with a full layer of O in the places of the next N, and H on one O in three", "note": "Our oxidised TiN ends in a closed, ordered layer, in which each O is bonded to three Ti, with no terminal OH or open Ti. In r²SCAN+rVV10 at 250 °C, eight inhibitors reacted 3 to 26 decades more slowly on it than on our amorphous TiO₂, so a real, disordered oxide on TiN may be far more reactive.", "r²SCAN+rVV10": -1.43, "rev-vdW-DF2": -1.23, "optB88-vdW": -1.47}, {"member": "a disordered RuO₂ layer on Ru(0001), with 3.8 OH per nm² (a model of ruthenium's native oxide)", "note": "The face has rearranged under the bound molecule, in that 1 of its Ru–O bonds parted. The binding includes that, and no barrier to it was searched for. The bound molecule has a bond far longer than in the gas (Hf–I, by 21%), so it's only loosely called whole.", "r²SCAN+rVV10": -3.03, "rev-vdW-DF2": -2.63, "optB88-vdW": -2.89}, {"member": "amorphous Al₂O₃ with 7.2 OH per nm²", "note": "One of the face's protons moved to, or well towards, another atom under the bound molecule. The binding includes that, and no barrier to it was searched for.", "r²SCAN+rVV10": -2.39, "rev-vdW-DF2": -1.97, "optB88-vdW": -2.19, "HSE06-D3(BJ)": -2.93, "ωB97M-V": -2.78}, {"member": "amorphous HfO₂ with 6.7 OH per nm²", "r²SCAN+rVV10": -2.93, "rev-vdW-DF2": -2.4, "optB88-vdW": -2.66, "HSE06-D3(BJ)": -3.43, "ωB97M-V": -3.24}, {"member": "amorphous MoO₃ with 4.1 OH per nm² (a model of molybdenum's native oxide)", "note": "The face has rearranged under the bound molecule, in that 1 of its Mo–O and 1 of its O–H bonds parted. The binding includes that, and no barrier to it was searched for. D3's coefficients for Mo switch near these structures, by a step of about 0.18 eV for each such atom, so HSE06-D3(BJ)'s values are less sure.", "r²SCAN+rVV10": -1.58, "rev-vdW-DF2": -1.22, "optB88-vdW": -1.52, "HSE06-D3(BJ)": -1.45}, {"member": "amorphous SiO₂ with 4.1 OH per nm²", "r²SCAN+rVV10": -1.35, "rev-vdW-DF2": -1.09, "optB88-vdW": -1.35, "HSE06-D3(BJ)": -1.64, "ωB97M-V": -1.52}, {"member": "amorphous Si₃N₄ with 4.3 NH₂ and 4.3 NH per nm²", "note": "One of the face's protons moved to, or well towards, another atom under the bound molecule. The binding includes that, and no barrier to it was searched for.", "r²SCAN+rVV10": -2.29, "rev-vdW-DF2": -2.05, "optB88-vdW": -2.28, "HSE06-D3(BJ)": -2.91, "ωB97M-V": -2.55}, {"member": "amorphous TiO₂ with 4.1 OH per nm²", "r²SCAN+rVV10": -2.26, "rev-vdW-DF2": -1.84, "optB88-vdW": -2.1, "HSE06-D3(BJ)": -2.77, "ωB97M-V": -2.44}, {"member": "amorphous WO₃ with 4.1 OH per nm² (a model of tungsten's native oxide)", "note": "D3's coefficients for W switch near these structures, by a step of about 0.13 eV for each such atom, so HSE06-D3(BJ)'s values are less sure.", "r²SCAN+rVV10": -1.28, "rev-vdW-DF2": -1.07, "optB88-vdW": -1.35, "HSE06-D3(BJ)": -1.66}, {"member": "bare C54-TiSi₂(001)", "r²SCAN+rVV10": -4.85, "rev-vdW-DF2": -4.61, "optB88-vdW": -4.53}, {"member": "bare Co(0001)", "r²SCAN+rVV10": -4.34, "rev-vdW-DF2": -4.01, "optB88-vdW": -3.86}, {"member": "bare Cu(111)", "r²SCAN+rVV10": -2.83, "rev-vdW-DF2": -2.14, "optB88-vdW": -2.1}, {"member": "bare Mo(110)", "r²SCAN+rVV10": -5.7, "rev-vdW-DF2": -5.21, "optB88-vdW": -4.99}, {"member": "bare Pt(111)", "r²SCAN+rVV10": -4.39, "rev-vdW-DF2": -3.73, "optB88-vdW": -3.62}, {"member": "bare Ru(0001)", "r²SCAN+rVV10": -5.67, "rev-vdW-DF2": -5.01, "optB88-vdW": -4.68}, {"member": "bare TiN(100)", "r²SCAN+rVV10": -3.93, "rev-vdW-DF2": -3.45, "optB88-vdW": -3.59}, {"member": "bare W(110)", "r²SCAN+rVV10": -5.53, "rev-vdW-DF2": -4.93, "optB88-vdW": -4.64}, {"member": "bare cubic TaN(100), distorted", "note": "Our TaN(100) has only three planes, which may be too few. ", "r²SCAN+rVV10": -4.52, "rev-vdW-DF2": -4.04, "optB88-vdW": -4.07}, {"member": "hydroxylated monoclinic ZrO₂(-111), with 4.5 bridging OH per nm²", "note": "The face has rearranged under the bound molecule, in that 1 of its Zr–O bonds parted. The binding includes that, and no barrier to it was searched for.", "r²SCAN+rVV10": -3.29, "rev-vdW-DF2": -2.76, "optB88-vdW": -2.96, "HSE06-D3(BJ)": -4.13, "ωB97M-V": -3.66}, {"member": "methylated amorphous SiO₂ (a model of SiOCH), with 2.8 Si–CH₃ and 1.4 OH per nm²", "r²SCAN+rVV10": -0.92, "rev-vdW-DF2": -0.74, "optB88-vdW": -1.01, "HSE06-D3(BJ)": -1.27, "ωB97M-V": -1.15}, {"member": "wurtzite CoO(0001) with 5.7 bridging OH per nm² (a model of cobalt's native oxide)", "note": "The face has rearranged under the bound molecule, in that 4 of its Co–O and 1 of its O–H bonds parted. The binding includes that, and no barrier to it was searched for. On the cobalt oxide, rev-vdW-DF2 and optB88-vdW nearly close the slab's gap (to 0.1 and 0.2 eV, against 0.9 in r²SCAN+rVV10 and 2.6 in HSE06-D3(BJ)), so their values there deserve less trust. For two layers' loss by heat they put the products 0.4 to 1.1 eV (18 to 36%) below r²SCAN+rVV10's, where HSE06-D3(BJ) put them 0.3 eV above.", "r²SCAN+rVV10": -4.08, "rev-vdW-DF2": -3.64, "optB88-vdW": -3.87, "HSE06-D3(BJ)": -4.49}]}, {"quantity": "the energy of the fastest reaction's top, from the reactants, in eV", "methods_and_checks": ["Plane-wave PAW DFT on slabs in the DFT code. Learned potentials proposed the structures, r²SCAN+rVV10 converged them, and any other method is a single point on those. Energies have no zero-point terms. The fastest of the searched reactions is taken for each member, by transition-state theory at 250 °C and 10 Pa, so its sort can change along the series. No rate can exceed the gas's collisions with a site. A star marks what is bound to the surface, and an amorphous face is one small patch, whose sites may not be typical. A product can fall back until its by-product leaves, or until a further step uses it up, which is assumed to take a second. An H atom that splits off an arriving molecule on a metal is assumed not to return. This method's transition states missed our check against measurements: r²SCAN+rVV10 put 18 of 19, mostly of small molecules on silicon and metals, lower against the gas than experiments do, and was off by 0.38 eV on average (76% of their mean size, or 3.7 decades in a rate at 250 °C), and rev-vdW-DF2 by 0.30 eV (59%). A second check judged r²SCAN+rVV10's mean errors by pass marks that we fixed beforehand. Its measurements are mostly of small molecules, and its desorptions mostly of weakly bound ones, near 200 K. The 55 free-energy barriers to desorption from metals were 22% off, mostly too high, which passes, but is no better than guessing one value for all (rev-vdW-DF2 was 30% off, mostly too low, and misses). Without Au and Ag r²SCAN+rVV10's error is 32%, which would miss. The 31 on bare oxides and graphite were 18% off, which passes (rev-vdW-DF2 was 29% off, and misses). The 20 prefactors of desorption were 1.5 decades off, mostly too high, which only just passes, but is no better than guessing one value for all. The 16 free-energy barriers to a first reaction on metals were 26% off, mostly too low, which misses (rev-vdW-DF2 was 26% off, mostly too low, and misses). The 14 free-energy barriers to a layer's decomposition on metals were 51% off, mostly too high, which misses, and is no better than guessing one value for all (rev-vdW-DF2 was 50% off, and misses). The worst was four times too high, in a perfect layer that left its fragments no free site, and 3 more layers gave no value. The 10 chances that a precursor reacts at a collision were 4.2 decades off, too high in 8, which misses, and is no better than guessing one value for all (rev-vdW-DF2 was 4.0 decades off, too high in 8, and misses). About half of those references are our estimates from the dose that saturates a face, whereas the calculation is for its best site. The 12 chances that H₂ or CH₄ reacts at a collision with a metal were 1.6 decades off, too high in 12, which passes (rev-vdW-DF2 was 1.0 decades off, too high in 10, and passes). The 43 full layers' densities were 27% off, which misses. On metals the outcome was right for 42 of 43 molecules that react on heating, and 18 of 27 that leave whole, which misses. Another 5 of its slowest cases hadn't ended. No rate was checked for a precursor of Mo, Ru or Hf, on a native oxide, or for any precursor on a layer. These are calculated steps on ideal slabs, and no forecast of whether or where a film grows, even where the methods agree. A rule that we built on such steps called 22 of 50 published cases of selective deposition rightly (44%), where always saying “no selectivity” gets 25."], "members": [{"member": "Cu₂O(100) with 5.6 bridging OH per nm² (a model of copper's native oxide)", "note": "HfI₄ → HfI₃* + I*, with one of the face's OH pulled off it and onto the Hf in the product's settled form. Its top is the highest structure on the lowest way through all that DFT's search calculated, and may be no true saddle. The face has rearranged under the bound molecule, in that 1 of its Cu–O bonds parted. The binding includes that, and no barrier to it was searched for.", "r²SCAN+rVV10": -1.93, "rev-vdW-DF2": -1.51, "optB88-vdW": -1.7, "HSE06-D3(BJ)": -2.25}, {"member": "Si(100)-(2×1), with one H on each dimer atom", "note": "Si–H* + HfI₄ → Si–I* + HfHI₃. In r²SCAN+rVV10 its products lie 0.46 eV above that top, which can matter more to its rate. Our H-terminated Si(100) is taken to keep all its H, but a dimer's loss of H₂ costs only 2.2 eV on average in r²SCAN+rVV10. So a hot face has some bare dimers, whose reactions are left out, and can outweigh those that are given.", "r²SCAN+rVV10": 0.56, "rev-vdW-DF2": 0.52, "optB88-vdW": 0.39, "HSE06-D3(BJ)": 0.05, "ωB97M-V": 0.43}, {"member": "TiN(111), with a full layer of O in the places of the next N, and H on one O in three", "note": "O–H* + HfI₄ → O–HfI₃* + HI. Our oxidised TiN ends in a closed, ordered layer, in which each O is bonded to three Ti, with no terminal OH or open Ti. In r²SCAN+rVV10 at 250 °C, eight inhibitors reacted 3 to 26 decades more slowly on it than on our amorphous TiO₂, so a real, disordered oxide on TiN may be far more reactive.", "r²SCAN+rVV10": -0.74, "rev-vdW-DF2": -0.61, "optB88-vdW": -0.84}, {"member": "amorphous Al₂O₃ with 7.2 OH per nm²", "note": "O–H* + HfI₄ → O–HfI₃* + HI. In r²SCAN+rVV10 its products lie 0.45 eV above that top, which can matter more to its rate. One of the face's protons moved to, or well towards, another atom under the bound molecule. The binding includes that, and no barrier to it was searched for.", "r²SCAN+rVV10": -1.5, "rev-vdW-DF2": -1.18, "optB88-vdW": -1.42, "HSE06-D3(BJ)": -1.8, "ωB97M-V": -1.63}, {"member": "amorphous HfO₂ with 6.7 OH per nm²", "note": "O–H* + HfI₄ → O–HfI₃* + HI. In r²SCAN+rVV10 its products lie 0.25 eV above that top, which can matter more to its rate.", "r²SCAN+rVV10": -2.14, "rev-vdW-DF2": -1.73, "optB88-vdW": -1.98, "HSE06-D3(BJ)": -2.61, "ωB97M-V": -2.26}, {"member": "amorphous MoO₃ with 4.1 OH per nm² (a model of molybdenum's native oxide)", "note": "O–H* + HfI₄ → O–HfI₃* + HI. The face has rearranged under the bound molecule, in that 1 of its Mo–O and 1 of its O–H bonds parted. The binding includes that, and no barrier to it was searched for. D3's coefficients for Mo switch near these structures, by a step of about 0.18 eV for each such atom, so HSE06-D3(BJ)'s values are less sure.", "r²SCAN+rVV10": -0.73, "rev-vdW-DF2": -0.61, "optB88-vdW": -0.82}, {"member": "amorphous SiO₂ with 4.1 OH per nm²", "note": "O–H* + HfI₄ → O–HfI₃* + HI. In r²SCAN+rVV10 its products lie 0.23 eV above that top, which can matter more to its rate.", "r²SCAN+rVV10": -0.81, "rev-vdW-DF2": -0.58, "optB88-vdW": -0.86, "ωB97M-V": -0.83}, {"member": "amorphous Si₃N₄ with 4.3 NH₂ and 4.3 NH per nm²", "note": "N–H* + HfI₄ → N–HfI₃* + HI. Bonds other than its own changed too, and the energies include that. At its path's end the HI has given its proton to another atom, so its desorption energy includes its forming again. In r²SCAN+rVV10 its products lie 0.31 eV above that top, which can matter more to its rate. One of the face's protons moved to, or well towards, another atom under the bound molecule. The binding includes that, and no barrier to it was searched for.", "r²SCAN+rVV10": -1.35, "rev-vdW-DF2": -1.11, "optB88-vdW": -1.32, "HSE06-D3(BJ)": -1.82, "ωB97M-V": -1.53}, {"member": "amorphous TiO₂ with 4.1 OH per nm²", "note": "O–H* + HfI₄ → O–HfI₃* + HI. In r²SCAN+rVV10 its products lie 0.35 eV above that top, which can matter more to its rate.", "r²SCAN+rVV10": -1.61, "rev-vdW-DF2": -1.29, "optB88-vdW": -1.56, "HSE06-D3(BJ)": -2.07, "ωB97M-V": -1.67}, {"member": "amorphous WO₃ with 4.1 OH per nm² (a model of tungsten's native oxide)", "note": "O–H* + HfI₄ → O–HfI₃* + HI. D3's coefficients for W switch near these structures, by a step of about 0.13 eV for each such atom, so HSE06-D3(BJ)'s values are less sure.", "r²SCAN+rVV10": -0.63, "rev-vdW-DF2": -0.48, "optB88-vdW": -0.74, "HSE06-D3(BJ)": -0.93}, {"member": "bare C54-TiSi₂(001)", "note": "HfI₄ → HfI₃* + I*. Its saddle is very loose, or another motion's.", "r²SCAN+rVV10": -4.28, "rev-vdW-DF2": -4.15, "optB88-vdW": -4.1}, {"member": "bare Co(0001)", "note": "HfI₄ → HfI₃* + I*.", "r²SCAN+rVV10": -3.99, "rev-vdW-DF2": -3.7, "optB88-vdW": -3.59}, {"member": "bare Cu(111)", "note": "HfI₄ → HfI₃* + I*.", "r²SCAN+rVV10": -2.63, "rev-vdW-DF2": -1.97, "optB88-vdW": -1.96}, {"member": "bare Mo(110)", "note": "HfI₄ → HfI₃* + I*. A path with no barrier was found. "}, {"member": "bare Pt(111)", "note": "HfI₄ → HfI₃* + I*.", "r²SCAN+rVV10": -4.28, "rev-vdW-DF2": -3.63, "optB88-vdW": -3.54}, {"member": "bare Ru(0001)", "note": "HfI₄ → HfI₃* + I*.", "r²SCAN+rVV10": -5.58, "rev-vdW-DF2": -4.93, "optB88-vdW": -4.64}, {"member": "bare TiN(100)", "note": "HfI₄ → HfI₃* + I*.", "r²SCAN+rVV10": -2.89, "rev-vdW-DF2": -2.43, "optB88-vdW": -2.61}, {"member": "bare W(110)", "note": "HfI₄ → HfI₃* + I*.", "r²SCAN+rVV10": -5.19, "rev-vdW-DF2": -4.7, "optB88-vdW": -4.47}, {"member": "hydroxylated monoclinic ZrO₂(-111), with 4.5 bridging OH per nm²", "note": "O–H* + HfI₄ → O–HfI₃* + HI. Its top is the highest structure on the lowest way through all that DFT's search calculated, and may be no true saddle. In r²SCAN+rVV10 its products lie 0.38 eV above that top, which can matter more to its rate. The face has rearranged under the bound molecule, in that 1 of its Zr–O bonds parted. The binding includes that, and no barrier to it was searched for.", "r²SCAN+rVV10": -2.4, "rev-vdW-DF2": -1.97, "optB88-vdW": -2.21, "HSE06-D3(BJ)": -3.08, "ωB97M-V": -2.73}, {"member": "methylated amorphous SiO₂ (a model of SiOCH), with 2.8 Si–CH₃ and 1.4 OH per nm²", "note": "O–H* + HfI₄ → O–HfI₃* + HI.", "r²SCAN+rVV10": -0.37, "rev-vdW-DF2": -0.3, "optB88-vdW": -0.54, "HSE06-D3(BJ)": -0.64, "ωB97M-V": -0.38}]}, {"quantity": "the fastest reaction's barrier from the bound molecule, in eV"}, {"quantity": "the fastest reaction's effective free-energy barrier G at 250 °C and 10 Pa, in eV, such that its rate for a site is (kT/h) exp(−G/kT)"}]}